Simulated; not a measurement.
{"formula": "Al2Si2O5(OH)4", "space_group": "P1", "property": "infrared spectrum", "method": {"name": "r²SCAN+rVV10, from the harmonic vibrations at Γ and the Born charges, with the response to a field in r²SCAN", "program": "dft", "known_error": "In our tests of r²SCAN on 200 measured infrared and Raman lines of 41 crystals, half of the frequencies were within 1.6% and nine in ten within 7%, soft ones worst, but no intensity was compared with a measurement."}, "notes": ["By symmetry, the optical modes are 48A, seen in both Raman and infrared spectra.", "Only a few kinds of bond are examined in naming a mode's motion, so it may also stretch others.", "The lines are at their harmonic, transverse frequencies. Stability away from Γ wasn't calculated. Intensities are areas, averaged over directions and for a mole of the formula as it's written. A relative one has the largest as 100. Only the main shares of the kinetic energy are given.", "Harmonic stretches of bonds to H lie several per cent above the real ones.", "The remaining notes are on the crystal's structure and ground state.", "The gap in r²SCAN+rVV10 is typically 20 to 30% too narrow, by our tests."], "caution": "Some of these results are doubtful; see the notes after them.", "values": {"infrared_active_lines": 48, "strongest_line_cm-1": 3814, "its_intensity_km_per_mol": 1224, "total_intensity_km_per_mol": 11464, "highest_polar_longitudinal_frequency_cm-1": 3838, "lines": [{"frequency_cm-1": 126, "symmetry": "A", "relative_intensity": 1, "raman_active": true, "kinetic_energy": "O 68%, Si 18%"}, {"frequency_cm-1": 130, "symmetry": "A", "relative_intensity": 0, "raman_active": true, "kinetic_energy": "O 58%, Si 25%, Al 16%"}, {"frequency_cm-1": 139, "symmetry": "A", "relative_intensity": 0, "raman_active": true, "kinetic_energy": "O 85%"}, {"frequency_cm-1": 200, "symmetry": "A", "relative_intensity": 4, "raman_active": true, "kinetic_energy": "O 84%", "motion": "shifts OH groups"}, {"frequency_cm-1": 212, "symmetry": "A", "relative_intensity": 0, "raman_active": true, "kinetic_energy": "O 90%", "motion": "shifts OH groups"}, {"frequency_cm-1": 251, "symmetry": "A", "relative_intensity": 1, "raman_active": true, "kinetic_energy": "O 84%", "motion": "shifts OH groups"}, {"frequency_cm-1": 254, "symmetry": "A", "relative_intensity": 1, "raman_active": true, "kinetic_energy": "O 90%", "motion": "shifts OH groups"}, {"frequency_cm-1": 274, "symmetry": "A", "relative_intensity": 10, "raman_active": true, "kinetic_energy": "O 69%, Al 19%"}, {"frequency_cm-1": 281, "symmetry": "A", "relative_intensity": 5, "raman_active": true, "kinetic_energy": "Al 63%, O 30%"}, {"frequency_cm-1": 316, "symmetry": "A", "relative_intensity": 18, "raman_active": true, "kinetic_energy": "O 46%, H 41%"}, {"frequency_cm-1": 325, "symmetry": "A", "relative_intensity": 12, "raman_active": true, "kinetic_energy": "O 71%, H 16%"}, {"frequency_cm-1": 341, "symmetry": "A", "relative_intensity": 8, "raman_active": true, "kinetic_energy": "O 62%, Al 19%, H 16%"}, {"frequency_cm-1": 347, "symmetry": "A", "relative_intensity": 26, "raman_active": true, "kinetic_energy": "O 54%, Si 22%"}, {"frequency_cm-1": 367, "symmetry": "A", "relative_intensity": 3, "raman_active": true, "kinetic_energy": "O 79%"}, {"frequency_cm-1": 377, "symmetry": "A", "relative_intensity": 7, "raman_active": true, "kinetic_energy": "O 54%, Al 26%, H 18%"}, {"frequency_cm-1": 408, "symmetry": "A", "relative_intensity": 8, "raman_active": true, "kinetic_energy": "O 54%, Si 32%"}, {"frequency_cm-1": 416, "symmetry": "A", "relative_intensity": 6, "raman_active": true, "kinetic_energy": "O 70%"}, {"frequency_cm-1": 423, "symmetry": "A", "relative_intensity": 26, "raman_active": true, "kinetic_energy": "O 79%"}, {"frequency_cm-1": 439, "symmetry": "A", "relative_intensity": 4, "raman_active": true, "kinetic_energy": "Al 43%, O 41%"}, {"frequency_cm-1": 458, "symmetry": "A", "relative_intensity": 41, "raman_active": true, "kinetic_energy": "O 46%, H 25%, Al 19%"}, {"frequency_cm-1": 467, "symmetry": "A", "relative_intensity": 35, "raman_active": true, "kinetic_energy": "O 70%, Al 15%"}, {"frequency_cm-1": 480, "symmetry": "A", "relative_intensity": 1, "raman_active": true, "kinetic_energy": "H 40%, O 35%, Al 16%"}, {"frequency_cm-1": 510, "symmetry": "A", "relative_intensity": 7, "raman_active": true, "kinetic_energy": "O 76%"}, {"frequency_cm-1": 550, "symmetry": "A", "relative_intensity": 37, "raman_active": true, "kinetic_energy": "O 61%, Al 28%"}, {"frequency_cm-1": 553, "symmetry": "A", "relative_intensity": 49, "raman_active": true, "kinetic_energy": "O 61%, Al 30%"}, {"frequency_cm-1": 565, "symmetry": "A", "relative_intensity": 10, "raman_active": true, "kinetic_energy": "O 77%, Al 17%"}, {"frequency_cm-1": 586, "symmetry": "A", "relative_intensity": 3, "raman_active": true, "kinetic_energy": "H 71%, O 17%", "motion": "turns OH groups"}, {"frequency_cm-1": 610, "symmetry": "A", "relative_intensity": 0, "raman_active": true, "kinetic_energy": "O 65%, Al 22%", "motion": "shifts OH groups"}, {"frequency_cm-1": 618, "symmetry": "A", "relative_intensity": 0, "raman_active": true, "kinetic_energy": "O 69%, Al 17%", "motion": "shifts OH groups"}, {"frequency_cm-1": 634, "symmetry": "A", "relative_intensity": 9, "raman_active": true, "kinetic_energy": "O 65%, H 16%, Al 16%", "motion": "shifts OH groups"}, {"frequency_cm-1": 658, "symmetry": "A", "relative_intensity": 44, "raman_active": true, "kinetic_energy": "O 54%, Al 26%"}, {"frequency_cm-1": 690, "symmetry": "A", "relative_intensity": 9, "raman_active": true, "kinetic_energy": "H 59%, O 32%", "motion": "turns OH groups"}, {"frequency_cm-1": 758, "symmetry": "A", "relative_intensity": 12, "raman_active": true, "kinetic_energy": "O 36%, Si 30%, Al 21%"}, {"frequency_cm-1": 793, "symmetry": "A", "relative_intensity": 3, "raman_active": true, "kinetic_energy": "Si 60%, O 31%", "motion": "stretches Si–O"}, {"frequency_cm-1": 803, "symmetry": "A", "relative_intensity": 5, "raman_active": true, "kinetic_energy": "Si 74%, O 20%", "motion": "stretches Si–O"}, {"frequency_cm-1": 922, "symmetry": "A", "relative_intensity": 32, "raman_active": true, "kinetic_energy": "H 86%", "motion": "turns OH groups"}, {"frequency_cm-1": 931, "symmetry": "A", "relative_intensity": 30, "raman_active": true, "kinetic_energy": "H 83%", "motion": "turns OH groups"}, {"frequency_cm-1": 952, "symmetry": "A", "relative_intensity": 3, "raman_active": true, "kinetic_energy": "H 53%, O 41%", "motion": "turns OH groups"}, {"frequency_cm-1": 955, "symmetry": "A", "relative_intensity": 20, "raman_active": true, "kinetic_energy": "H 83%", "motion": "turns OH groups"}, {"frequency_cm-1": 974, "symmetry": "A", "relative_intensity": 2, "raman_active": true, "kinetic_energy": "O 53%, H 33%", "motion": "stretches Si–O"}, {"frequency_cm-1": 1013, "symmetry": "A", "relative_intensity": 98, "raman_active": true, "kinetic_energy": "O 73%, Si 26%", "motion": "stretches Si–O"}, {"frequency_cm-1": 1032, "symmetry": "A", "relative_intensity": 92, "raman_active": true, "kinetic_energy": "O 76%, Si 24%", "motion": "stretches Si–O"}, {"frequency_cm-1": 1055, "symmetry": "A", "relative_intensity": 79, "raman_active": true, "kinetic_energy": "O 59%, Si 38%", "motion": "stretches Si–O"}, {"frequency_cm-1": 1117, "symmetry": "A", "relative_intensity": 8, "raman_active": true, "kinetic_energy": "O 85%", "motion": "stretches Si–O"}, {"frequency_cm-1": 3750, "symmetry": "A", "relative_intensity": 14, "raman_active": true, "kinetic_energy": "H 94%", "motion": "stretches O–H"}, {"frequency_cm-1": 3773, "symmetry": "A", "relative_intensity": 9, "raman_active": true, "kinetic_energy": "H 94%", "motion": "stretches O–H"}, {"frequency_cm-1": 3786, "symmetry": "A", "relative_intensity": 43, "raman_active": true, "kinetic_energy": "H 94%", "motion": "stretches O–H"}, {"frequency_cm-1": 3814, "symmetry": "A", "relative_intensity": 100, "raman_active": true, "kinetic_energy": "H 94%", "motion": "stretches O–H"}]}, "structure": {"cell": {"a": 5.142, "b": 5.141, "c": 7.338, "alpha": 74.44, "beta": 84.5, "gamma": 60.2}, "sites": [["Al", "1a", 0, 0, 0], ["Al", "1a", 0.3291, 0.3293, 0.0018], ["H", "1a", 0.3462, 0.5685, 0.2603], ["H", "1a", 0.4642, 0.9179, 0.8512], ["H", "1a", 0.6849, 0.8898, 0.2617], ["H", "1a", 0.9601, 0.2766, 0.2491], ["Si", "1a", 0.0055, 0.8013, 0.6126], ["Si", "1a", 0.6626, 0.4582, 0.6145], ["O", "1a", 0.0407, 0.7251, 0.8386], ["O", "1a", 0.056, 0.2261, 0.1351], ["O", "1a", 0.2767, 0.1065, 0.848], ["O", "1a", 0.2909, 0.6099, 0.1299], ["O", "1a", 0.3264, 0.6326, 0.5183], ["O", "1a", 0.6609, 0.3451, 0.8401], ["O", "1a", 0.6753, 0.992, 0.13], ["O", "1a", 0.785, 0.703, 0.5422], ["O", "1a", 0.8609, 0.1721, 0.518]], "relaxed_in": "r²SCAN+rVV10", "starting_structure": "a measured one from the Crystallography Open Database"}, "ground_state": {"method": "r²SCAN+rVV10", "program": "dft", "energy_above_hull_meV_per_atom": 10, "magnetic_order": "none"}, "notes_on_the_results": {"notes": ["The second strongest line, at 1013 cm⁻¹, is 98% as strong as the strongest, so a small error could make them change places.", "The Born charges, as means over directions and each element's atoms, are 2.88 for Al, 0.48 for H, 3.21 for Si and −1.57 for O. A line's dipole needn't follow from the mean Born charges, since their principal values run from −2.79 to −1.03 for O."]}, "run_times": {"this_property": ["r²SCAN+rVV10 finite-difference Γ-point phonons with their ground state (17 atoms, 75 k-points): 3.3 min on 16 vCPUs (AMD EPYC).", "r²SCAN DFPT permittivity and Born charges with their ground state (17 atoms, 75 k-points, further k-points of its own for the field's response): 11 s on 16 vCPUs (AMD EPYC).", "Together these used 55 vCPU-minutes."]}}